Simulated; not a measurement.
{"formula": "CuAmOS", "space_group": "P4/nmm", "property": "orbital make-up of the electronic states", "method": {"name": "r²SCAN, with Löwdin's projections of the states", "program": "our DFT code", "known_error": "In our tests on 61 crystals, our DFT code and VASP agreed within 0.05 eV on a centre and 1 point on a share nine times in ten, but another choice of orbitals often changes a share by 10 to 60% of itself, and typically moves a centre by 0.1 eV, or by 0.3 for an early metal's d and 0.7 for a metal's p."}, "notes": ["Our DFT code projects the states on free atoms' orbitals, made orthogonal by Löwdin's method, and our own script averages over energy, so counts and shares are approximate.", "A shell's centre is the mean energy of the middle 80% of its filled states, over all its element's atoms, and its marks are the means around their 10% and 90% points. Its count includes its share of the bonds, so a formally empty shell has one too.", "What a shell has below the lowest energy that is counted, as in the 2s bands of N, O and F, is left out, so its count can be short.", "Energies are from the Fermi level, and states are counted down to −12 eV. A shell may have gaps between its marks, so its centre is a mean and needn't be a level. Weight in a distant band can pull a mark far out, and the centre too.", "In reality the 5f states of Am are much changed by spin–orbit coupling and by correlation, which are left out, so their figures are only a rough guide.", "Densities of states are of both spins, and are converged to about 5%, except beside narrow peaks and in dips. Those at the Fermi level are averaged over about 0.1 eV, so beside a steep edge they take in its tail.", "The rest of the states lies in shells that aren't named, such as most elements' outer s, or in no orbital, as between the atoms. Most metals' empty p shells aren't projected on, so their neighbours' counts and shares take in part of that weight.", "The d shell of Am is wide enough to take in part of the neighbours' states, so its weight in the filled states and at the Fermi level can be too high.", "The remaining notes are on the crystal's structure and ground state.", "Nearly all the compounds of Am from which the hull is built are copies of like elements' compounds, so a missing competing phase is likelier than usual.", "A partly filled 5f shell has several states in r²SCAN, and a calculation can end in one that is up to 0.1 eV per atom above the lowest, with another gap and another ranking of the magnetic orders. In our tests against measurement, r²SCAN bound trivalent americium too weakly, by about 0.8 eV for each Am atom, and tetravalent by 0.4. So it can make americium divalent where it really isn't.", "The ground state's moments on americium are the spins alone, without the orbital moments that spin–orbit coupling brings. In trivalent americium, the usual kind, the orbital moment cancels the spin, so americium may really have no moment.", "r²SCAN puts the filled 5f levels of americium too high and the empty ones too low, which can close a gap, and then makes its magnetic order unreliable.", "r²SCAN can give a metal moments that are too large, or that the real one lacks, and can choose the wrong order."], "caution": "The crystal's structure or ground state is in some doubt; see the notes after the results.", "structure": {"origin_choice": 2, "cell": {"a": 3.868, "c": 8.476}, "sites": [["Cu", "2a", 0.75, 0.25, 0], ["Am", "2c", 0.25, 0.25, 0.3519], ["O", "2b", 0.75, 0.25, 0.5], ["S", "2c", 0.25, 0.25, 0.8349]], "relaxed_in": "r²SCAN", "starting_structure": "a guess, made by putting other elements into another crystal's structure, with its cell estimated from like compounds, by learned potentials and a fit to DFT's volumes"}, "values": {"filled_shells": {"Cu 3d": {"electrons_per_atom": 9.7, "centre_eV": -2.46, "lower_mark_eV": -4.3, "upper_mark_eV": -1.2}, "Am 6d": {"electrons_per_atom": 1.3, "centre_eV": -4.33, "lower_mark_eV": -6.0, "upper_mark_eV": -1.3}, "Am 5f": {"electrons_per_atom": 6.3, "centre_eV": -0.88, "lower_mark_eV": -2.5, "upper_mark_eV": -0.3}, "O 2p": {"electrons_per_atom": 4.7, "centre_eV": -4.09, "lower_mark_eV": -5.2, "upper_mark_eV": -2.6}, "S 3p": {"electrons_per_atom": 4.8, "centre_eV": -4.17, "lower_mark_eV": -6.1, "upper_mark_eV": -0.9}}, "states_at_the_fermi_level_per_eV_per_atom": 0.41, "mean_states_per_eV_per_atom_in_ranges_from_the_fermi_level": {"−1.5 to 0 eV": 1.51, "−0.3 to 0 eV": 0.82, "0 to 0.3 eV": 0.36, "0 to 1.5 eV": 0.17}, "shares_at_the_fermi_level_percent": {"Am 5f": 62, "S 3p": 14, "Cu 3d": 10, "O 2p": 9, "Am 6d": 3, "the rest": 2}, "states_at_the_fermi_level_per_eV_per_atom_of_its_element": {"Cu 3d": 0.16, "Am 6d": 0.05, "Am 5f": 1.03, "O 2p": 0.15, "S 3p": 0.23}}, "ground_state": {"method": "r²SCAN", "program": "our DFT code", "energy_above_hull_meV_per_atom": 2, "magnetic_order": "ferromagnetic"}, "notes_on_the_results": {"notes": ["Within 1.5 eV of the Fermi level the density of states, per eV and atom and averaged over about 0.1 eV, is highest (2.31) at −1.00 eV. It stays above half of that from −1.48 to −0.28 eV. Within 1.5 eV of the Fermi level it is lowest (0.000) at +1.20 eV.", "The remaining notes are on the crystal's structure and ground state.", "Spin–orbit coupling takes the ground state's density of states at the Fermi level from 0.41 to 0.63 per eV per atom. So large a change may come from a sharp peak, and is then unreliable."]}, "run_times": {"this_property": ["Our DFT code, r²SCAN single point with density of states (8 atoms, 405 k-points, 2,312-point k-mesh for the density of states, spin-polarised): 41 s on 16 vCPUs (Intel Xeon)."]}}